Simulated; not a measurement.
{"material": "amorphous SiO₂/largely crystalline HfO₂ with an oxide layer of 75% Al and 25% Ti", "family": "dipole layers between amorphous silica and largely crystalline hafnia", "design": {"dopant": "Al", "codopant": "Ti", "share": 25}, "added_cations_1e14_per_cm2": {"Al": 5.44, "Ti": 1.81}, "method": "Learned potentials made this structure. NEP89 quenched the two films, and PET-MAD relaxed them, and then, with every mass set to 25 u, melted the middle of the stack at 5000 K, held it at 3200 K for 4.5 ps, cooled it to 1400 K in 9 ps and then to 100 K, and relaxed it. r²SCAN at 500 eV (PAW, Γ point, dipole correction) then relaxed it for up to 12 steps, towards 0.12 eV/Å. Atoms tagged 0 stayed where the potentials put them, and those tagged 2 moved as one body. The undoped stacks' and crystalline oxides' values were calculated beforehand in the DFT code, with the same PAW files. A threshold shift is the vacuum step of a blank, which is the same stack with a layer of HfO₂, less this stack's.", "check_against_measurements": "This method missed its check: for six elements, differences between mean shifts were 0.32 V off, where 0.25 was allowed and predicting no change gives 0.44. That supports a large change's direction, and not its size. The other quantities are unchecked. Measured with Al alone, in other stacks: +40 mV for each 10¹⁴/cm² (Suarez-Segovia et al., IEEE Electron Device Letters), and +0.12 V for 0.56 nm of its oxide (Zheng et al., IEEE Transactions on Electron Devices, 2022). Measured with Ti alone, in other stacks: about +0.25 V for 1 nm of its oxide (Maeng et al., Applied Physics Letters 96, 082905, 2010).", "limits": "There is no silicon channel, gate metal or fixed charge, and the layer was put at the interface by hand. The potentials have no explicit long-range electrostatics. PET-MAD's energies favour large dipoles more than r²SCAN's do, so it probably exaggerates differences between layers. The slab's free faces can set its gap. The melt's height is fixed by an assumed volume for each oxide, which the added thickness mostly repeats.", "note": "This is one small glass. Its step scatters from glass to glass by 0.6 to 1.2 V, depending on the layer, so only the mean of many is a prediction. A state's shares are as the DFT code divides it among the atoms, and another division would give other shares.", "zero_of_the_shifts": "The blank only adds HfO₂ to HfO₂, which should shift nothing, yet its vacuum step lies 0.26 ± 0.05 V from that of the stack with no layer, for an unknown cause. So the zero of these shifts is unsure by about that much, and those from the blank were mostly more negative than the measured ones.", "threshold_shift_of_all_cells_V": {"mean": 0.167, "standard_error": 0.069, "cells": 128, "mean_from_the_stack_with_no_layer": 0.431}, "r2SCAN": {"vacuum_step_hafnia_less_silica_eV": -1.299, "slab_gap_eV": 3.62, "highest_filled_state_shares": {"Si": 0.0, "O": 0.96, "Hf": 0.04, "Al": 0.0, "Ti": 0.0}, "lowest_empty_state_shares": {"Si": 0.0, "O": 0.22, "Hf": 0.05, "Al": 0.01, "Ti": 0.73}, "threshold_shift_V": -0.722, "largest_force_left_eV_per_angstrom": 0.098, "dopants": {"Al": {"effective_coordination_number": 4.23, "oxygen_bond_angstrom": 1.787, "share_of_its_oxygens_on_Si": 0.24, "share_of_its_oxygens_on_Hf": 0.67}, "Ti": {"effective_coordination_number": 3.87, "oxygen_bond_angstrom": 1.836, "share_of_its_oxygens_on_Si": 0.12, "share_of_its_oxygens_on_Hf": 0.5}}, "Si_O_Si_bridges": 42, "oxygens_on_one_Si": 12, "O_O_bonds": 0}, "structure_from_the_learned_potentials": {"cell_angstrom": [10.5, 10.5, 28.0], "elements": "Si O O Si O O Si O O O O O O O O O O O Si Si O Si O O O O Si Si O O Si O O Si Si O Si O Si Si O O O O Si Si O O O O O O O Si Si O O O Si Si Si O O Si O O O Si O O O Si O Hf Hf O Hf O O O Hf O O Hf O O O O O O Hf Hf Hf O O O O Hf O Hf Hf O O Hf Hf O O Hf O Hf Hf O Hf O Hf O Hf O O O O O Hf O O Hf O O O Hf O O O O O O O O O O O Hf O Hf O O O Al Al Ti O O Al O O Al Al O Ti O Al O O O O", "tags": "110110010111001001101111011001000100010100000111100100100011011010001010111222122112212221121211222211121221122221121111221122121121211221221112111111111111111111111", "positions_angstrom": [[2.76, 10.174, 10.734], [2.987, 6.475, 9.726], [6.627, 9.704, 5.184], [8.59, 3.402, 10.924], [8.484, 6.861, 11.817], [6.718, 4.893, 7.378], [4.509, 2.993, 8.091], [5.862, 2.968, 8.952], [7.6, 8.615, 7.476], [2.48, 2.572, 13.258], [6.001, 5.759, 11.636], [6.93, 10.22, 9.752], [5.556, 5.339, 5.04], [1.045, 4.351, 5.701], [3.902, 9.762, 9.638], [8.348, 3.036, 8.041], [1.243, 9.675, 5.315], [7.814, 4.508, 9.963], [1.442, 6.42, 10.353], [0.204, 8.68, 6.091], [2.912, 9.116, 11.947], [7.211, 0.619, 11.09], [4.464, 3.543, 11.899], [0.652, 7.666, 9.806], [4.457, 6.346, 7.16], [8.728, 3.888, 12.434], [4.898, 4.996, 12.581], [7.862, 9.688, 6.261], [9.864, 2.401, 6.004], [0.677, 5.122, 9.83], [4.021, 10.445, 8.2], [7.293, 3.114, 5.593], [2.915, 6.08, 5.067], [0.84, 3.525, 9.648], [3.371, 5.82, 8.223], [4.822, 3.277, 6.511], [7.117, 3.914, 8.621], [1.271, 10.16, 10.018], [1.555, 5.878, 5.957], [6.959, 7.062, 11.361], [3.652, 4.265, 8.64], [3.831, 10.454, 5.08], [1.917, 5.953, 7.538], [3.85, 1.557, 8.29], [6.113, 4.17, 6.039], [3.096, 2.646, 11.766], [7.043, 7.546, 9.782], [8.387, 4.013, 15.517], [5.874, 0.663, 11.99], [1.891, 1.73, 5.933], [5.171, 9.845, 7.219], [2.104, 3.176, 10.597], [8.015, 0.734, 6.749], [0.844, 2.901, 6.438], [8.731, 9.907, 13.501], [9.223, 9.119, 5.583], [2.683, 10.059, 7.365], [0.941, 3.118, 8.051], [0.249, 9.096, 9.284], [7.67, 8.888, 9.12], [2.395, 0.167, 5.878], [1.07, 6.671, 12.001], [7.652, 2.103, 10.76], [8.362, 2.306, 6.57], [3.236, 1.086, 11.327], [4.749, 7.971, 5.161], [0.517, 7.113, 5.7], [4.431, 6.442, 5.546], [9.186, 9.281, 9.607], [0.293, 8.938, 7.698], [10.018, 2.909, 10.317], [5.069, 9.499, 5.62], [4.854, 7.339, 19.106], [6.237, 1.992, 18.747], [7.972, 10.123, 16.382], [3.655, 9.009, 21.14], [4.773, 7.261, 21.429], [6.138, 0.258, 22.901], [0.061, 2.172, 17.071], [3.654, 5.514, 21.14], [4.77, 0.26, 21.426], [2.179, 6.705, 18.151], [7.712, 1.462, 17.273], [7.436, 9.003, 22.53], [3.655, 2.012, 21.138], [9.881, 5.393, 17.213], [8.906, 5.507, 21.141], [6.182, 2.004, 20.943], [8.58, 0.254, 22.952], [9.87, 8.738, 13.356], [10.318, 9.064, 18.795], [2.188, 9.008, 22.534], [6.24, 5.389, 18.776], [3.331, 3.762, 22.953], [3.611, 9.198, 17.139], [4.938, 3.674, 19.33], [8.58, 3.752, 22.95], [4.77, 3.763, 21.426], [8.585, 7.256, 22.958], [7.433, 2.003, 22.527], [0.53, 9.326, 15.288], [6.3, 9.107, 16.811], [1.588, 7.833, 14.646], [2.185, 2.01, 22.529], [2.793, 7.533, 13.138], [0.889, 3.76, 22.902], [8.907, 9.003, 21.14], [3.426, 0.703, 16.62], [8.388, 9.461, 18.27], [10.024, 7.255, 21.432], [10.02, 3.755, 21.427], [0.936, 8.999, 20.949], [7.435, 5.504, 22.53], [10.312, 0.444, 19.392], [5.499, 9.73, 13.253], [3.337, 7.262, 22.96], [1.045, 2.083, 18.808], [5.63, 0.152, 19.246], [4.768, 10.464, 15.107], [5.006, 4.78, 17.155], [6.184, 9.002, 20.945], [6.143, 7.256, 22.903], [0.822, 5.478, 18.773], [1.793, 0.495, 15.224], [6.139, 3.758, 22.901], [2.185, 5.511, 22.532], [10.219, 7.16, 19.363], [0.932, 2.004, 20.945], [7.106, 6.244, 16.191], [9.001, 3.354, 17.254], [6.183, 5.506, 20.944], [2.568, 0.98, 18.362], [0.933, 5.504, 20.947], [10.172, 3.716, 19.258], [7.447, 3.801, 18.551], [3.331, 0.262, 22.951], [8.905, 2.003, 21.137], [2.872, 2.812, 16.138], [0.894, 7.255, 22.908], [0.889, 0.26, 22.902], [5.391, 4.973, 14.131], [6.517, 8.736, 18.864], [4.418, 8.202, 14.115], [10.021, 0.254, 21.427], [7.398, 6.969, 18.916], [9.409, 0.19, 14.812], [6.272, 8.321, 12.138], [9.288, 4.198, 14.02], [4.764, 8.76, 15.821], [1.64, 2.403, 14.837], [7.291, 9.659, 14.295], [2.223, 3.871, 18.514], [9.899, 7.034, 12.745], [4.513, 7.051, 16.307], [0.811, 9.35, 17.205], [3.619, 7.517, 17.788], [3.806, 3.541, 17.683], [9.55, 6.009, 14.194], [8.864, 6.372, 15.954], [9.207, 8.233, 16.01], [5.475, 5.682, 15.702], [3.515, 5.835, 12.584], [0.255, 3.391, 14.472], [8.431, 0.052, 12.078], [4.833, 2.028, 17.372]]}, "structure_after_r2SCAN": {"cell_angstrom": [10.5, 10.5, 28.0], "elements": "Si O O Si O O Si O O O O O O O O O O O Si Si O Si O O O O Si Si O O Si O O Si Si O Si O Si Si O O O O Si Si O O O O O O O Si Si O O O Si Si Si O O Si O O O Si O O O Si O Hf Hf O Hf O O O Hf O O Hf O O O O O O Hf Hf Hf O O O O Hf O Hf Hf O O Hf Hf O O Hf O Hf Hf O Hf O Hf O Hf O O O O O Hf O O Hf O O O Hf O O O O O O O O O O O Hf O Hf O O O Al Al Ti O O Al O O Al Al O Ti O Al O O O O", "tags": "110110010111001001101111011001000100010100000111100100100011011010001010111222122112212221121211222211121221122221121111221122121121211221221112111111111111111111111", "positions_angstrom": [[2.839, 9.863, 10.749], [2.926, 6.464, 9.725], [6.627, 9.704, 5.184], [8.572, 3.149, 10.851], [8.4, 6.529, 11.776], [6.718, 4.893, 7.378], [4.509, 2.993, 8.091], [5.86, 2.974, 8.943], [7.6, 8.615, 7.476], [2.477, 2.361, 13.191], [5.879, 5.534, 11.469], [6.874, 10.007, 9.771], [5.556, 5.339, 5.04], [1.045, 4.351, 5.701], [3.938, 9.642, 9.577], [8.348, 3.036, 8.041], [1.243, 9.675, 5.315], [7.842, 4.37, 9.996], [1.365, 6.266, 10.284], [0.204, 8.68, 6.091], [3.229, 8.833, 11.959], [7.177, 0.412, 11.099], [4.481, 3.219, 11.739], [0.411, 7.3, 9.566], [4.457, 6.346, 7.16], [8.718, 3.567, 12.369], [4.856, 4.677, 12.426], [7.862, 9.688, 6.261], [9.864, 2.401, 6.004], [0.717, 4.863, 9.966], [4.021, 10.445, 8.2], [7.293, 3.114, 5.593], [2.915, 6.08, 5.067], [0.841, 3.299, 9.659], [3.371, 5.82, 8.223], [4.822, 3.277, 6.511], [7.117, 3.914, 8.621], [1.317, 9.69, 10.157], [1.555, 5.878, 5.957], [6.918, 6.793, 11.236], [3.652, 4.265, 8.64], [3.831, 10.454, 5.08], [1.917, 5.953, 7.538], [3.85, 1.557, 8.29], [6.113, 4.17, 6.039], [3.099, 2.358, 11.706], [7.092, 7.308, 9.669], [8.285, 3.556, 15.381], [5.868, 0.432, 12.026], [1.891, 1.73, 5.933], [5.171, 9.845, 7.219], [2.123, 2.812, 10.497], [8.015, 0.734, 6.749], [0.844, 2.901, 6.438], [8.587, 9.564, 13.438], [9.223, 9.119, 5.583], [2.683, 10.059, 7.365], [0.941, 3.118, 8.051], [0.2, 8.841, 9.284], [7.658, 8.731, 9.118], [2.395, 0.167, 5.878], [1.01, 6.597, 11.9], [7.607, 1.876, 10.665], [8.362, 2.306, 6.57], [3.21, 0.772, 11.392], [4.749, 7.971, 5.161], [0.517, 7.113, 5.7], [4.431, 6.442, 5.546], [9.164, 9.13, 9.641], [0.293, 8.938, 7.698], [10.002, 2.647, 10.251], [5.069, 9.499, 5.62], [4.695, 6.763, 18.911], [6.092, 1.429, 18.582], [7.824, 9.606, 16.254], [3.497, 8.414, 20.957], [4.614, 6.666, 21.246], [5.98, -0.337, 22.718], [-0.094, 1.616, 16.904], [3.496, 4.919, 20.958], [4.612, -0.335, 21.244], [2.037, 6.131, 17.946], [7.574, 0.938, 17.144], [7.278, 8.408, 22.347], [3.497, 1.417, 20.956], [9.769, 4.862, 17.066], [8.748, 4.912, 20.958], [6.024, 1.409, 20.76], [8.422, -0.341, 22.769], [9.733, 8.39, 13.288], [10.152, 8.477, 18.611], [2.029, 8.413, 22.351], [6.108, 4.846, 18.584], [3.173, 3.167, 22.77], [3.484, 8.653, 16.958], [4.79, 3.108, 19.147], [8.422, 3.157, 22.768], [4.612, 3.168, 21.244], [8.427, 6.661, 22.775], [7.274, 1.408, 22.344], [0.423, 8.905, 15.158], [6.163, 8.57, 16.639], [1.562, 7.472, 14.507], [2.027, 1.415, 22.346], [2.805, 7.151, 13.047], [0.731, 3.165, 22.72], [8.749, 8.408, 20.957], [3.29, 0.16, 16.468], [8.215, 8.917, 18.138], [9.866, 6.66, 21.249], [9.862, 3.16, 21.245], [0.778, 8.404, 20.767], [7.277, 4.909, 22.347], [10.164, -0.147, 19.212], [5.285, 9.371, 13.058], [3.178, 6.667, 22.777], [0.888, 1.498, 18.638], [5.463, -0.417, 19.069], [4.577, 9.943, 14.94], [4.848, 4.22, 16.97], [6.025, 8.407, 20.763], [5.985, 6.661, 22.72], [0.704, 4.902, 18.611], [1.678, 0.043, 15.025], [5.981, 3.163, 22.718], [2.026, 4.916, 22.35], [10.084, 6.576, 19.184], [0.774, 1.409, 20.762], [6.976, 5.678, 16.217], [8.856, 2.81, 17.111], [6.025, 4.91, 20.762], [2.416, 0.406, 18.198], [0.775, 4.909, 20.764], [10.009, 3.137, 19.071], [7.296, 3.25, 18.395], [3.173, -0.334, 22.768], [8.746, 1.408, 20.954], [2.746, 2.308, 16.026], [0.735, 6.66, 22.725], [0.731, -0.335, 22.719], [5.395, 4.594, 13.947], [6.356, 8.172, 18.697], [4.496, 7.638, 13.956], [9.863, -0.341, 21.245], [7.247, 6.425, 18.844], [9.272, -0.235, 14.789], [6.244, 8.081, 11.949], [9.25, 3.815, 13.954], [4.671, 8.228, 15.652], [1.569, 1.968, 14.696], [7.14, 9.271, 14.163], [2.083, 3.286, 18.387], [9.812, 6.703, 12.703], [4.379, 6.516, 16.134], [0.694, 8.828, 17.059], [3.466, 6.966, 17.592], [3.673, 2.989, 17.546], [9.505, 5.618, 14.123], [8.736, 5.88, 15.887], [9.069, 7.728, 15.924], [5.375, 5.166, 15.572], [3.404, 5.41, 12.48], [0.201, 2.999, 14.402], [8.412, -0.148, 12.066], [4.696, 1.465, 17.206]]}, "run_times": ["melt and quench of 2 cells with the learned potential PET-MAD, 64 runs (165 atoms): 2,324 to 6,083 s each on 4 vCPUs (AMD EPYC, Intel Xeon).", "r²SCAN relaxation, 128 runs (165 atoms): 109 to 715 s each on 16 vCPUs (AMD EPYC, Intel Xeon).", "HSE06 single point, 4 runs (165 atoms): 461 to 932 s each on 16 vCPUs (AMD EPYC, Intel Xeon)."]}